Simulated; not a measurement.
{"formula": "Ba3TeO4Cl2", "space_group": "Amm2", "property": "spin–orbit splittings at the band edges", "method": {"name": "r²SCAN with spin–orbit coupling", "program": "dft", "known_error": "In our tests on 11 semiconductors with no atom heavier than tellurium, r²SCAN's split-off energies were typically 5% under the measured ones (in Carrier and Wei, arXiv:cond-mat/0403409), while its gaps are usually too narrow, and its spin splittings have had only one test against measurement (Sakano et al., arXiv:1205.3005)."}, "notes": ["The bands, and so the gap, were made self-consistent with spin–orbit coupling, with no atom moved.", "Coordinates of k are in the reciprocal axes of the conventional cell.", "The remaining notes are on the crystal's structure and ground state.", "The gap in r²SCAN is typically 20 to 30% too narrow, by our tests."], "values": {"r²SCAN_gap_without_the_coupling_eV": 3.93, "r²SCAN_gap_with_the_coupling_eV": 3.88, "valence_top_at": "near k = (0.49, 0.39, 0)", "conduction_bottom_at": "near k = (0, 0.17, 1)", "valence_spin_splitting_meV": 12, "conduction_spin_splitting_meV": 68}, "structure": {"cell": {"a": 5.845, "b": 5.847, "c": 13.54}, "sites": [["Ba", "2a", 0, 0, 0], ["Ba", "2a", 0, 0, 0.2926], ["Ba", "2b", 0.5, 0, 0.5083], ["Te", "2b", 0.5, 0, 0.8358], ["Cl", "2a", 0, 0, 0.6208], ["Cl", "2b", 0.5, 0, 0.1335], ["O", "8f", 0.2764, 0.2244, 0.8888]], "relaxed_in": "r²SCAN", "starting_structure": "a calculated one, made by putting other elements into a structure from the Materials Project or the Crystallography Open Database and relaxing it with the learned potential PET-OMat"}, "ground_state": {"method": "r²SCAN", "program": "dft", "energy_above_hull_meV_per_atom": 35, "magnetic_order": "none"}, "notes_on_the_results": {"notes": ["Without the coupling, neither edge is a threefold level that lies clear of the other bands, so no split-off energy is given.", "Spins at the valence edge: the band's two branches lie 12 meV apart. The edge is a valley away from the k-points at which time reversal makes them meet, so it has no linear coefficient. Of such points the band comes nearest to the edge at the zone-boundary point k = (0.5, 0.5, 0.5), 26 meV lower, near which its branches part by 2αk, with α of 0.08 eV Å across [0 1 2] and next to nothing along it.", "Spins at the conduction edge: the band's two branches lie 68 meV apart. The edge lies 0.179 Å⁻¹ from the zone-boundary point k = (0, 0, 1), where time reversal makes them meet, and 36 meV lower than the band there. The mean of the two branches is lower at the edge too, and without the coupling the edge already lies 0.12 Å⁻¹ from that point. So it has been moved by something besides the splitting, and no linear coefficient describes it. Close to that point the band's branches part by 2αk, with α of 0.22 eV Å along [0 1 0], 0.18 along [1 0 0], and next to nothing at right angles to both, which doesn't count as the edge's."]}, "run_times": {"this_property": ["r²SCAN+SOC single point with band energies (10 atoms, 36 k-points, with a search for the band edges over many further k-points): 31 s on 16 vCPUs (Intel Xeon)."]}}